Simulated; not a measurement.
{"material": "amorphous SiO₂/largely crystalline HfO₂ with an oxide layer of 75% V and 25% Nb", "family": "dipole layers between amorphous silica and largely crystalline hafnia", "design": {"dopant": "V", "codopant": "Nb", "share": 25}, "added_cations_1e14_per_cm2": {"Nb": 1.81, "V": 5.44}, "method": "Learned potentials made this structure. NEP89 quenched the two films, and PET-MAD relaxed them, and then, with every mass set to 25 u, melted the middle of the stack at 5000 K, held it at 3200 K for 4.5 ps, cooled it to 1400 K in 9 ps and then to 100 K, and relaxed it. r²SCAN at 500 eV (PAW, Γ point, dipole correction) then relaxed it for up to 12 steps, towards 0.12 eV/Å. Atoms tagged 0 stayed where the potentials put them, and those tagged 2 moved as one body. The undoped stacks' and crystalline oxides' values were calculated beforehand in the DFT code, with the same PAW files. A threshold shift is the vacuum step of a blank, which is the same stack with a layer of HfO₂, less this stack's.", "check_against_measurements": "This method missed its check: for six elements, differences between mean shifts were 0.32 V off, where 0.25 was allowed and predicting no change gives 0.44. That supports a large change's direction, and not its size. The other quantities are unchecked. No measured shift was compared for Nb. No measured shift was compared for V.", "limits": "There is no silicon channel, gate metal or fixed charge, and the layer was put at the interface by hand. The potentials have no explicit long-range electrostatics. PET-MAD's energies favour large dipoles more than r²SCAN's do, so it probably exaggerates differences between layers. The slab's free faces can set its gap. The melt's height is fixed by an assumed volume for each oxide, which the added thickness mostly repeats.", "note": "This is one small glass. Its step scatters from glass to glass by 0.6 to 1.2 V, depending on the layer, so only the mean of many is a prediction. A state's shares are as the DFT code divides it among the atoms, and another division would give other shares.", "zero_of_the_shifts": "The blank only adds HfO₂ to HfO₂, which should shift nothing, yet its vacuum step lies 0.26 ± 0.05 V from that of the stack with no layer, for an unknown cause. So the zero of these shifts is unsure by about that much, and those from the blank were mostly more negative than the measured ones.", "threshold_shift_of_all_cells_V": {"mean": -0.271, "standard_error": 0.072, "cells": 125, "mean_from_the_stack_with_no_layer": -0.012}, "r2SCAN": {"vacuum_step_hafnia_less_silica_eV": -1.216, "slab_gap_eV": 1.636, "highest_filled_state_shares": {"O": 0.95, "Si": 0.01, "Hf": 0.02, "V": 0.01, "Nb": 0.01}, "lowest_empty_state_shares": {"O": 0.25, "Si": 0.02, "Hf": 0.0, "V": 0.72, "Nb": 0.0}, "threshold_shift_V": -0.606, "largest_force_left_eV_per_angstrom": 0.116, "dopants": {"Nb": {"effective_coordination_number": 4.61, "oxygen_bond_angstrom": 1.896, "share_of_its_oxygens_on_Si": 0.2, "share_of_its_oxygens_on_Hf": 0.4}, "V": {"effective_coordination_number": 4.01, "oxygen_bond_angstrom": 1.726, "share_of_its_oxygens_on_Si": 0.17, "share_of_its_oxygens_on_Hf": 0.43}}, "Si_O_Si_bridges": 45, "oxygens_on_one_Si": 6, "O_O_bonds": 0}, "structure_from_the_learned_potentials": {"cell_angstrom": [10.5, 10.5, 30.0], "elements": "O O Si O O O O O O Si Si Si Si O O Si O Si O O O Si Si O O Si O O Si O O O O Si O Si Si O O Si O O O O O O O O Si O O O Si O O O O Si Si Si Si O Si Si O O O O O Si O O Hf O O Hf O Hf Hf O O O Hf Hf O O Hf O Hf O Hf O O O Hf O Hf O O O O O Hf O O O O O O O O O O O O O O O O Hf O O Hf Hf O O O Hf O O Hf Hf O O O Hf O O Hf Hf O Hf Hf Hf V O O V O O Nb V V V Nb O O O O O O O O O O O O O O O V O", "tags": "1100100101001000111011101110101010011110011010010110010101100001001110102121212121212111222222121111122122221112111121111112112222112222122121221111111111111111111111111111", "positions_angstrom": [[0.336, 2.438, 12.624], [4.394, 8.483, 9.88], [0.344, 5.976, 6.193], [9.718, 9.804, 5.381], [4.749, 2.731, 10.633], [4.152, 6.838, 7.879], [7.251, 0.693, 5.265], [9.347, 4.366, 10.61], [0.529, 8.757, 7.5], [6.96, 9.855, 11.317], [0.458, 9.596, 8.872], [3.5, 6.407, 6.452], [5.736, 5.676, 11.625], [6.832, 5.11, 6.743], [0.654, 3.058, 7.924], [5.507, 4.121, 6.611], [6.911, 10.352, 9.78], [9.518, 8.434, 11.072], [7.896, 5.814, 9.06], [6.113, 8.684, 7.885], [1.555, 2.48, 10.298], [5.616, 3.666, 9.63], [8.545, 5.76, 10.554], [4.323, 5.068, 5.996], [0.243, 8.933, 12.03], [1.701, 9.449, 11.495], [5.065, 4.556, 12.574], [5.189, 3.599, 8.119], [0.446, 2.082, 9.201], [5.562, 2.706, 5.739], [7.358, 5.805, 11.667], [8.28, 10.356, 7.469], [7.644, 0.393, 12.389], [6.818, 10.139, 8.152], [4.544, 0.043, 5.349], [1.713, 2.074, 11.861], [4.546, 3.068, 12.216], [5.484, 9.592, 11.909], [9.606, 9.263, 9.685], [5.759, 1.071, 5.902], [3.595, 9.379, 7.5], [5.038, 7.052, 12.017], [7.15, 3.147, 9.675], [9.48, 6.137, 7.122], [2.992, 2.798, 12.544], [8.721, 3.647, 7.473], [3.735, 7.748, 5.49], [1.675, 9.228, 9.885], [0.486, 8.895, 5.866], [9.485, 1.936, 9.938], [9.674, 6.869, 10.794], [1.92, 6.02, 6.67], [4.563, 8.34, 8.304], [0.135, 0.44, 14.192], [1.916, 9.595, 5.421], [5.398, 5.199, 10.113], [0.292, 7.362, 5.296], [4.436, 8.425, 11.481], [8.48, 3.015, 10.571], [8.717, 0.44, 5.997], [3.476, 9.358, 5.871], [0.119, 4.393, 5.714], [10.071, 3.192, 6.708], [10.33, 2.073, 14.131], [9.642, 1.796, 5.996], [0.574, 0.648, 8.496], [2.958, 8.627, 12.09], [1.954, 0.476, 11.907], [8.694, 2.163, 14.322], [8.234, 5.179, 7.61], [7.984, 8.628, 11.55], [5.866, 0.78, 7.499], [6.62, 5.839, 23.208], [2.734, 9.003, 18.638], [4.871, 6.952, 22.917], [3.38, 6.928, 19.335], [6.619, 4.466, 24.68], [4.893, 4.164, 20.631], [1.372, 3.175, 24.308], [10.109, 0.272, 21.132], [3.122, 4.466, 24.679], [1.313, 0.607, 19.308], [8.371, 8.425, 24.304], [3.116, 1.719, 19.38], [1.374, 9.68, 22.721], [7.856, 2.84, 12.061], [8.309, 4.09, 20.598], [6.6, 5.511, 21.089], [3.12, 5.839, 23.205], [3.12, 9.716, 24.68], [10.121, 0.592, 23.204], [10.121, 4.468, 24.681], [3.121, 2.025, 24.735], [6.621, 7.275, 24.733], [1.46, 9.555, 20.591], [1.372, 4.43, 22.724], [9.925, 6.577, 19.132], [5.34, 7.836, 19.783], [9.717, 7.755, 17.523], [6.566, 2.909, 20.969], [4.629, 5.548, 15.281], [8.369, 4.43, 22.725], [8.371, 3.175, 24.308], [10.376, 8.303, 20.367], [10.121, 2.027, 24.732], [3.12, 7.274, 24.73], [4.871, 1.704, 22.917], [10.121, 7.278, 24.732], [1.848, 3.244, 18.736], [8.008, 5.448, 19.044], [10.392, 5.29, 16.014], [8.369, 9.68, 22.72], [6.502, 0.886, 14.866], [3.073, 3.09, 20.866], [10.364, 4.677, 18.487], [1.465, 6.28, 19.397], [8.37, 6.954, 22.916], [3.275, 5.568, 20.971], [9.271, 10.127, 16.459], [6.469, 1.514, 19.409], [3.04, 8.286, 20.93], [6.673, 0.028, 20.956], [9.99, 1.561, 19.265], [6.62, 0.589, 23.207], [10.209, 3.031, 20.658], [4.739, 0.308, 19.2], [10.12, 9.718, 24.674], [1.372, 8.425, 24.304], [4.87, 9.677, 22.723], [1.372, 1.706, 22.917], [8.64, 9.373, 20.729], [1.34, 4.383, 20.408], [4.872, 4.428, 22.722], [6.622, 2.025, 24.733], [6.622, 9.716, 24.679], [4.871, 8.423, 24.306], [9.966, 5.553, 21.032], [8.371, 1.706, 22.916], [3.12, 0.589, 23.208], [8.107, 8.856, 17.614], [1.37, 6.955, 22.915], [4.713, 9.498, 20.672], [10.12, 5.84, 23.208], [4.872, 3.174, 24.306], [0.286, 6.197, 14.614], [4.93, 2.776, 19.038], [4.46, 9.544, 16.182], [6.531, 6.497, 19.062], [5.052, 5.501, 18.99], [1.704, 9.313, 16.076], [0.727, 3.731, 17.009], [7.28, 1.772, 13.321], [6.122, 10.2, 15.982], [3.014, 9.813, 17.117], [10.49, 9.478, 15.333], [7.103, 8.892, 15.716], [10.372, 2.108, 17.426], [10.356, 5.401, 13.314], [9.99, 7.868, 14.569], [0.639, 2.917, 15.185], [8.171, 2.565, 19.112], [5.568, 2.144, 13.073], [2.03, 6.418, 14.677], [3.115, 0.377, 21.104], [3.354, 6.856, 17.3], [2.944, 0.94, 17.285], [8.668, 10.402, 19.023], [7.945, 7.891, 19.577], [6.686, 7.186, 17.571], [2.516, 4.296, 16.494], [3.208, 5.803, 15.925], [6.661, 0.18, 17.525]]}, "structure_after_r2SCAN": {"cell_angstrom": [10.5, 10.5, 30.0], "elements": "O O Si O O O O O O Si Si Si Si O O Si O Si O O O Si Si O O Si O O Si O O O O Si O Si Si O O Si O O O O O O O O Si O O O Si O O O O Si Si Si Si O Si Si O O O O O Si O O Hf O O Hf O Hf Hf O O O Hf Hf O O Hf O Hf O Hf O O O Hf O Hf O O O O O Hf O O O O O O O O O O O O O O O O Hf O O Hf Hf O O O Hf O O Hf Hf O O O Hf O O Hf Hf O Hf Hf Hf V O O V O O Nb V V V Nb O O O O O O O O O O O O O O O V O", "tags": "1100100101001000111011101110101010011110011010010110010101100001001110102121212121212111222222121111122122221112111121111112112222112222122121221111111111111111111111111111", "positions_angstrom": [[0.434, 2.395, 12.811], [4.389, 8.456, 9.881], [0.344, 5.976, 6.193], [9.718, 9.804, 5.381], [4.851, 2.648, 10.697], [4.152, 6.838, 7.879], [7.251, 0.693, 5.265], [9.326, 4.335, 10.681], [0.529, 8.757, 7.5], [6.956, 9.822, 11.313], [0.458, 9.596, 8.872], [3.5, 6.407, 6.452], [5.728, 5.626, 11.651], [6.832, 5.11, 6.743], [0.654, 3.058, 7.924], [5.507, 4.121, 6.611], [6.905, 10.346, 9.78], [9.512, 8.402, 11.06], [7.913, 5.796, 9.072], [6.113, 8.684, 7.885], [1.518, 2.461, 10.368], [5.625, 3.617, 9.643], [8.542, 5.733, 10.574], [4.323, 5.068, 5.996], [0.218, 8.918, 12.031], [1.685, 9.422, 11.505], [5.138, 4.478, 12.624], [5.189, 3.599, 8.119], [0.446, 2.081, 9.218], [5.562, 2.706, 5.739], [7.342, 5.799, 11.669], [8.28, 10.356, 7.469], [7.667, 0.331, 12.387], [6.818, 10.139, 8.152], [4.544, 0.043, 5.349], [1.737, 2.042, 11.929], [4.632, 2.977, 12.287], [5.486, 9.54, 11.906], [9.607, 9.222, 9.668], [5.759, 1.071, 5.902], [3.595, 9.379, 7.5], [4.995, 6.993, 12.022], [7.173, 3.147, 9.659], [9.48, 6.137, 7.122], [3.063, 2.725, 12.567], [8.721, 3.647, 7.473], [3.735, 7.748, 5.49], [1.669, 9.233, 9.892], [0.486, 8.895, 5.866], [9.484, 1.925, 9.949], [9.684, 6.83, 10.822], [1.92, 6.02, 6.67], [4.563, 8.34, 8.304], [0.155, 0.366, 14.38], [1.916, 9.595, 5.421], [5.37, 5.137, 10.148], [0.292, 7.362, 5.296], [4.426, 8.383, 11.484], [8.463, 2.978, 10.609], [8.717, 0.44, 5.997], [3.476, 9.358, 5.871], [0.119, 4.393, 5.714], [10.071, 3.192, 6.708], [10.378, 1.995, 14.292], [9.642, 1.796, 5.996], [0.574, 0.648, 8.496], [2.942, 8.588, 12.085], [1.944, 0.439, 11.942], [8.738, 2.162, 14.35], [8.234, 5.179, 7.61], [7.967, 8.577, 11.51], [5.866, 0.78, 7.499], [7.027, 5.438, 23.658], [3.274, 8.561, 18.604], [5.278, 6.551, 23.367], [3.789, 6.517, 19.66], [7.025, 4.065, 25.13], [5.326, 3.808, 21.077], [1.779, 2.774, 24.758], [10.49, -0.065, 21.563], [3.528, 4.065, 25.129], [1.733, 0.18, 19.701], [8.778, 8.024, 24.754], [3.521, 1.363, 19.794], [1.78, 9.279, 23.171], [7.832, 2.754, 12.083], [8.72, 3.719, 21.045], [7.008, 5.139, 21.552], [3.526, 5.438, 23.655], [3.527, 9.315, 25.13], [10.528, 0.191, 23.654], [10.528, 4.067, 25.13], [3.528, 1.624, 25.184], [7.028, 6.874, 25.183], [1.791, 9.238, 21.075], [1.779, 4.029, 23.174], [10.348, 6.172, 19.559], [5.703, 7.465, 20.191], [10.032, 7.297, 17.965], [6.984, 2.537, 21.402], [5.164, 4.85, 15.769], [8.776, 4.029, 23.175], [8.778, 2.774, 24.757], [10.763, 7.966, 20.743], [10.528, 1.626, 25.182], [3.527, 6.874, 25.18], [5.278, 1.303, 23.367], [10.528, 6.877, 25.182], [2.204, 2.887, 19.191], [8.413, 5.11, 19.506], [11.133, 5.188, 16.321], [8.776, 9.279, 23.17], [6.792, 0.617, 14.919], [3.489, 2.727, 21.322], [10.658, 4.346, 18.664], [1.874, 5.823, 19.799], [8.777, 6.554, 23.366], [3.707, 5.227, 21.401], [9.913, 9.716, 16.93], [6.884, 1.164, 19.812], [3.37, 7.982, 21.101], [7.088, -0.34, 21.394], [10.435, 1.24, 19.62], [7.027, 0.188, 23.657], [10.645, 2.686, 21.041], [5.179, -0.082, 19.638], [10.527, 9.317, 25.123], [1.779, 8.024, 24.754], [5.277, 9.276, 23.173], [1.779, 1.306, 23.367], [9.006, 9.048, 21.139], [1.815, 3.989, 20.892], [5.279, 4.027, 23.172], [7.028, 1.624, 25.183], [7.028, 9.315, 25.129], [5.278, 8.022, 24.756], [10.38, 5.167, 21.462], [8.777, 1.305, 23.366], [3.527, 0.188, 23.658], [8.582, 8.521, 17.994], [1.777, 6.554, 23.365], [5.116, 9.131, 21.101], [10.527, 5.439, 23.658], [5.279, 2.773, 24.756], [1.025, 6.036, 14.907], [5.328, 2.416, 19.5], [5.016, 9.361, 16.434], [6.954, 6.185, 19.477], [5.511, 5.132, 19.427], [2.255, 9.409, 16.104], [1.076, 3.406, 17.301], [7.328, 1.672, 13.398], [6.619, 10.104, 16.267], [3.526, 9.609, 17.312], [10.979, 9.424, 15.532], [7.633, 8.777, 16.138], [10.835, 1.731, 17.774], [11.024, 5.234, 13.636], [10.752, 7.735, 14.848], [0.58, 2.774, 15.469], [8.608, 2.216, 19.565], [5.596, 2.047, 13.229], [2.801, 6.04, 14.944], [3.52, 0.007, 21.547], [3.773, 6.182, 17.673], [3.475, 0.705, 17.746], [9.034, 10.072, 19.411], [8.293, 7.572, 20.02], [7.094, 6.88, 17.985], [2.898, 3.674, 16.753], [3.702, 5.186, 16.265], [7.056, 0.281, 17.761]]}, "run_times": ["melt and quench of 2 cells with the learned potential PET-MAD, 64 runs (172 atoms): 3,737 to 7,446 s each on 4 vCPUs (AMD EPYC, Intel Xeon).", "r²SCAN relaxation, 128 runs (172 atoms): 113 to 1,363 s each on 16 vCPUs (AMD EPYC, Intel Xeon).", "HSE06 single point, 4 runs (172 atoms): 660 to 1,230 s each on 16 vCPUs (AMD EPYC, Intel Xeon)."]}